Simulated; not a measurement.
{"property": "core-level binding energies and their shifts (XPS)", "surface": "Si(100)-(2×1), with one H on each dimer atom", "species": "Hhfac (hexafluoroacetylacetone (enol)), after a reaction on the surface. It has become C5H3F6O2 (with H from the slab, bonded to the surface's Si). Within the slab 1 Si–H bond opened.", "structure_from": "r²SCAN+rVV10 in our DFT code relaxed it, after a search with a learned potential. That search was for the whole adsorbate and met this product on the way, so other products may lie lower, and the barrier to it wasn't calculated. In that functional it lies at -1.67 eV from the clean slab and the free adsorbate.", "series": ["Core levels of the products of the adsorption of the β-diketones on Si(100)-(2×1), with one H on each dimer atom, changing the end groups", "Core levels of the products of the adsorption of Hhfac on H-ended (100) faces, changing the semiconductor", "Core levels of the products of the adsorption of Hhfac on H-ended Si, changing the face", "Core levels of the products of the adsorption of Hhfac on the metals, nitrides and oxides that meet in selective deposition, changing the surface", "Core levels of the products of the adsorption of Hhfac on Si(100), changing how the surface is ended"], "slab": "The slab was cut from the bulk crystal, with 7 atomic layers and an H-capped back. The lowest 2 layers and their H are held. Here its cell has 56 Si, 26 H, 2 O, 5 C and 6 F in all, on 1.18 nm², which makes 0.85 of the added species per nm². This is the flat monohydride, whereas a wafer that was last cleaned in HF is rougher and richer in H.", "definition": "A binding energy is the energy that takes one electron out of that atom's core shell, with the other electrons relaxed and the nuclei held, as in the main line of an X-ray photoelectron spectrum (XPS). It counts from the clean face's vacuum level, with the substrate's own lines held where they are on the clean face, as spectra are aligned in practice. A measured spectrum counts from the sample's Fermi level, and so lies several eV lower, so it's the distances between the lines here, the substrate's included, that compare with one. A shift is this line less the other, so that a positive one is a higher binding energy. Its initial-state part is the change in the depth of the shell's Kohn–Sham level without a hole, and its final-state part is the rest, which is negative where the hole is better screened. Satellites, multiplets and vibrations are left out.", "method": "Plane-wave PAW DFT in VASP 6.6.1, in r²SCAN, HSE06 and PBEsol, all on that one structure, with a cutoff of 450 eV, real-space projectors, Gaussian smearing of 0.05 eV, a shifted 2×2 mesh, and the Coulomb kernel cut off across the vacuum. The PAW files are Si_GW, H, O, C and F. Each energy is the difference of two self-consistent total energies, with and without the hole (ΔSCF). The hole is spherical and has no spin, and the rest of the core is frozen. The runs have no spin. The electron leaves the slab. Our own classical correction turns the thin slab, with a hole in every cell, into a thick solid with one hole. It treats the hole as a charge in a layered dielectric (after Komsa and Pasquarello, Phys. Rev. Lett. 110, 095505, 2013), whose permittivity is the slab's own answer to a field in r²SCAN. With a hole the bands' fillings are held, with few or no empty bands, so VASP's warnings of too few bands and of their order are expected. The energy is minimised until a step gains under 3 meV, or for at most 16 steps (twice, if those still gain over 30), in PBEsol from the ground state's orbitals, and then in each other functional from the last one's. That aims at the state which grows out of the ground state, though where the hole pulls an empty level down, electrons can drift into it. HSE06 took one point of that mesh, plus r²SCAN's change from there to the whole mesh. Charges are Bader's, from critic2, and count the hole's own. They're only a rough guide to a shift, since a hole makes its atom's basin swell, and the border between two atoms of one element moves easily. So a species' gain of Bader electrons overstates what the hole draws from the slab, most of all where its atom is bonded to the surface. A bond here is a distance within about 0.4 Å of the sum of two covalent radii.", "scale": "The calculation gives only differences, so each functional is made to match one measured line of each element, which no shift depends on: O 1s at 539.9 eV in H2O gas (as given by Ozaki et al., 2016); F 1s at 694.31 eV in HF gas (as given by Beach, 1985); C 1s at 290.84 eV in CH4 gas (as given by Wang and Chong, 2025); Si 2p3/2 at 107.1 eV in SiH4 gas (our estimate from the 107.3 eV that Ozaki et al., 2016 give for Si 2p, which we take for the doublet's centre).", "known_errors": "Our lab check was on bare and ended faces of Si, Ge, diamond and SiC, small organic molecules on Si and Ge, and bare III–V faces. r²SCAN missed 31 measured shifts between two lines of one element in one sample by 0.12 eV on average, or 25% of their mean size (HSE06 by 0.12 eV and PBEsol by 0.14 eV), and by 0.6 at most, and had the right sign in 24 of the 25 of 0.2 eV or more. It missed 6 distances between lines of unlike elements by 0.17 eV on average, or 0.06% (HSE06 by 0.16 eV and PBEsol by 0.24 eV), and by 0.3 at most. In a change of those from one species or surface to another it missed by 0.23 eV, or 25% of the changes' mean size. That met our own marks. It had no case like this one, with such a species on this sort of substrate, so these values' errors may be larger. On the molecules by which we chose the PAW files, r²SCAN's shifts differed on average from those of all-electron PySCF, whose whole core relaxes, by 0.03 eV for O (2%; 8 molecules; 0.05 eV in the final-state part alone), 0.03 eV for F (3%; 8 molecules; 0.01 eV in the final-state part alone), 0.05 eV for C (1%; 10 molecules; 0.03 eV in the final-state part alone) and 0.18 eV for Si (7%; 6 molecules; 0.11 eV in the final-state part alone). In tests on a few insulators and semiconductors, a line moved by 0.03 eV on average and 0.16 at most with the holes twice as far apart, at the same coverage (21 holes, in PBEsol); by 0.03 eV on average and 0.10 at most with a thicker slab (9 holes, in PBEsol); by 0.01 eV on average and 0.08 at most with a finer k-mesh (15 holes, in PBEsol); by 0.03 eV on average and 0.13 at most with a cutoff of 600 eV and exact projectors (9 holes, in r²SCAN). No shift of a surface species from a free molecule was checked against measurements, and such a one also has the error of the face's vacuum level. The lines are for this coverage, and include the field of the species in the other cells. In three PBEsol tests outside metals, a quarter of the coverage moved a line by 0.14 to 0.37 eV, or 14 to 27% of the species' change to the vacuum level. A line also depends on its structure: bonds 0.02 Å shorter moved one molecule's Hf 4f by 0.22 eV.", "substrate": {"about": "Its own lines are of a hole on one atom near the clean slab's middle, which is only 4 Å under its outermost atoms, moved by their initial-state shifts to the mean of that element's atoms there.", "binding_energy_eV": {"Si 2p3/2": {"r²SCAN": 103.85, "HSE06": 103.91, "PBEsol": 103.99}}, "standard_deviation_of_those_atoms'_levels_in_r²SCAN_eV": {"Si": 0.17}, "electronic_permittivity_in_the_slab's_middle_in_r²SCAN": 11.3, "change_of_the_vacuum_level_from_the_clean_face's_in_r²SCAN_eV": 0.76}, "lines": [{"line": "O 1s", "atom": "O1", "which_is": "O in C5H3F6O2, bonded to C, and to Si of the surface", "atoms_like_it_with_itself": 1, "bond_lengths_ang": {"C": [1.42], "surface Si": [1.68]}, "hydrogen_bonds": ["accepted from O, 1.82 Å from the H"], "height_over_the_clean_face's_outermost_heavy_atom_ang": 1.6, "binding_energy_eV": {"r²SCAN": 537.05, "HSE06": 537.02, "PBEsol": 537.08}, "shifts": [{"from": "free Hhfac's O bonded to C", "eV": {"HSE06": -1.89, "PBEsol": -1.87}, "initial-state_part_in_r²SCAN_eV": -0.26, "final-state_part_in_r²SCAN_eV": -1.59}], "in_r²SCAN": {"bader_charge_without_and_with_the_hole_e": [-1.39, -0.82], "species'_gain_of_bader_electrons_with_the_hole": 0.19, "correction_for_the_hole's_images_already_included_eV": 2.79}}, {"line": "F 1s", "atom": "F2", "which_is": "F in C5H3F6O2, bonded to C", "atoms_like_it_with_itself": 6, "bond_lengths_ang": {"C": [1.34]}, "height_over_the_clean_face's_outermost_heavy_atom_ang": 4.8, "binding_energy_eV": {"r²SCAN": 692.78, "HSE06": 692.79, "PBEsol": 692.73}, "shifts": [{"from": "free Hhfac's F bonded to C (the mean of 6 such atoms, at 694.49 eV in r²SCAN, which lie from 694.41 to 694.63)", "eV": {"r²SCAN": -1.7, "HSE06": -1.74, "PBEsol": -1.72}, "initial-state_part_in_r²SCAN_eV": -0.87, "final-state_part_in_r²SCAN_eV": -0.83}], "in_r²SCAN": {"bader_charge_without_and_with_the_hole_e": [-0.66, 0.08], "species'_gain_of_bader_electrons_with_the_hole": 0.06, "range_of_the_like_atoms'_initial-state_shifts_from_this_one_eV": [-0.19, 0.29], "correction_for_the_hole's_images_already_included_eV": 3.47}}, {"line": "C 1s", "atom": "C3", "which_is": "C in C5H3F6O2, bonded to H, O and 2 C", "atoms_like_it_with_itself": 1, "bond_lengths_ang": {"H": [1.1], "O": [1.42], "C": [1.49, 1.53]}, "binding_energy_eV": {"r²SCAN": 291.99, "HSE06": 292.1, "PBEsol": 291.89}, "shifts": [{"from": "free Hhfac's C bonded to O and 2 C (the one at 294.47 eV in r²SCAN, 1.23, 1.43 and 1.54 Å from its heavy neighbours)", "eV": {"r²SCAN": -2.47, "HSE06": -2.63, "PBEsol": -2.47}, "initial-state_part_in_r²SCAN_eV": -0.98, "final-state_part_in_r²SCAN_eV": -1.49}], "in_r²SCAN": {"bader_charge_without_and_with_the_hole_e": [0.57, -0.52], "species'_gain_of_bader_electrons_with_the_hole": 0.16, "correction_for_the_hole's_images_already_included_eV": 2.93}}, {"line": "O 1s", "atom": "O4", "which_is": "O in C5H3F6O2, bonded to H and C", "atoms_like_it_with_itself": 1, "bond_lengths_ang": {"H": [0.97], "C": [1.34]}, "hydrogen_bonds": ["donated to O, 1.82 Å from the H"], "height_over_the_clean_face's_outermost_heavy_atom_ang": 3.4, "binding_energy_eV": {"r²SCAN": 538.13, "HSE06": 538.09, "PBEsol": 538.05}, "shifts": [{"from": "free Hhfac's O bonded to H and C", "eV": {"r²SCAN": -2.31, "HSE06": -2.33, "PBEsol": -2.34}, "initial-state_part_in_r²SCAN_eV": -1.26, "final-state_part_in_r²SCAN_eV": -1.05}], "in_r²SCAN": {"bader_charge_without_and_with_the_hole_e": [-1.17, -0.75], "species'_gain_of_bader_electrons_with_the_hole": 0.1, "correction_for_the_hole's_images_already_included_eV": 3.15}}, {"line": "C 1s", "atom": "C5", "which_is": "C in C5H3F6O2, bonded to 3 F and C", "atoms_like_it_with_itself": 2, "bond_lengths_ang": {"F": [1.34, 1.34, 1.35], "C": [1.51]}, "height_over_the_clean_face's_outermost_heavy_atom_ang": 4.5, "binding_energy_eV": {"r²SCAN": 297.01, "HSE06": 297.25, "PBEsol": 296.78}, "shifts": [{"from": "free Hhfac's C bonded to 3 F and C (the one at 299.11 eV in r²SCAN, 1.34, 1.34, 1.34 and 1.52 Å from its heavy neighbours)", "eV": {"HSE06": -2.11, "PBEsol": -2.11}, "initial-state_part_in_r²SCAN_eV": -1.07, "final-state_part_in_r²SCAN_eV": -1.03}], "in_r²SCAN": {"bader_charge_without_and_with_the_hole_e": [1.86, 0.84], "species'_gain_of_bader_electrons_with_the_hole": 0.08, "range_of_the_like_atoms'_initial-state_shifts_from_this_one_eV": [0.0, 0.2], "correction_for_the_hole's_images_already_included_eV": 3.41}}, {"line": "C 1s", "atom": "C6", "which_is": "C in C5H3F6O2, bonded to 2 C and O", "atoms_like_it_with_itself": 1, "bond_lengths_ang": {"C": [1.34, 1.51], "O": [1.34]}, "height_over_the_clean_face's_outermost_heavy_atom_ang": 3.6, "binding_energy_eV": {"r²SCAN": 291.62, "HSE06": 291.73, "PBEsol": 291.57}, "shifts": [{"from": "free Hhfac's C bonded to O and 2 C (the one at 294.33 eV in r²SCAN, 1.31, 1.36 and 1.52 Å from its heavy neighbours)", "eV": {"r²SCAN": -2.7, "HSE06": -2.76, "PBEsol": -2.7}, "initial-state_part_in_r²SCAN_eV": -1.53, "final-state_part_in_r²SCAN_eV": -1.17}], "in_r²SCAN": {"bader_charge_without_and_with_the_hole_e": [0.44, -0.53], "species'_gain_of_bader_electrons_with_the_hole": 0.1, "correction_for_the_hole's_images_already_included_eV": 3.2}}, {"line": "C 1s", "atom": "C7", "which_is": "C in C5H3F6O2, bonded to H and 2 C", "atoms_like_it_with_itself": 1, "bond_lengths_ang": {"H": [1.08], "C": [1.34, 1.49]}, "height_over_the_clean_face's_outermost_heavy_atom_ang": 3.1, "binding_energy_eV": {"r²SCAN": 289.47, "HSE06": 289.53, "PBEsol": 289.47}, "shifts": [{"from": "free Hhfac's C bonded to H and 2 C", "eV": {"r²SCAN": -2.32, "HSE06": -2.3, "PBEsol": -2.34}, "initial-state_part_in_r²SCAN_eV": -0.95, "final-state_part_in_r²SCAN_eV": -1.37}], "in_r²SCAN": {"bader_charge_without_and_with_the_hole_e": [0.18, -1.23], "species'_gain_of_bader_electrons_with_the_hole": 0.1, "correction_for_the_hole's_images_already_included_eV": 3.18}}, {"line": "Si 2p3/2", "atom": "Si8", "which_is": "surface Si bonded to 3 Si, and to O of the species", "atoms_like_it_with_itself": 1, "bond_lengths_ang": {"Si": [2.36, 2.36, 2.4], "species O": [1.68]}, "height_over_the_clean_face's_outermost_heavy_atom_ang": 0.0, "binding_energy_eV": {"r²SCAN": 104.9, "HSE06": 104.98, "PBEsol": 104.93}, "shifts": [{"from": "the substrate's own line", "eV": {"r²SCAN": 1.05, "HSE06": 1.07, "PBEsol": 0.94}, "initial-state_part_in_r²SCAN_eV": 0.72, "final-state_part_in_r²SCAN_eV": 0.33}], "in_r²SCAN": {"bader_charge_without_and_with_the_hole_e": [0.72, -0.3], "correction_for_the_hole's_images_already_included_eV": 2.48}}], "agreement_of_the_functionals": {"shifts_whose_sign_they_agree_on": 8, "shifts_whose_sign_they_disagree_on": 0, "their_mean_span": "0.06 eV, or 3% of the shifts' mean size"}, "clean_face's_top_atoms'_binding_energies_in_r²SCAN_eV": ["Si bonded to H and 3 Si, 0.0 Å deep: 104.12", "Si bonded to 4 Si, 1.2 Å deep: 103.87"], "structure": {"about": "In Å, with z along the outward normal. The atoms with lines are numbered, and the rest of the species and the slab's nearest atoms follow.", "cell_ang": [[10.872, 0.0, 0.0], [0.0, 10.872, 0.0], [0.0, 0.0, 25.0]], "atoms": ["O1 0.00 0.00 0.00", "F2 1.48 3.54 3.17", "C3 -0.70 1.13 0.51", "O4 1.93 0.34 1.79", "C5 2.08 2.36 2.95", "C6 1.28 1.49 2.01", "C7 0.12 1.90 1.49", "Si8 0.28 -0.32 -1.63", "H -1.02 1.79 -0.31", "F 3.30 2.61 2.45", "F 2.24 1.76 4.14", "C -1.99 0.60 1.14", "F -2.66 1.58 1.76", "F -2.80 0.10 0.18", "F -1.76 -0.37 2.02", "H -0.26 2.87 1.78", "H 1.39 -0.18 1.17", "Si 1.18 1.51 -2.81", "Si -1.55 -1.23 -2.80", "Si 1.98 -2.02 -1.61", "H -3.12 3.12 -0.20", "H 2.32 -2.36 -0.19", "H 2.58 2.83 -0.21", "H -2.84 -2.67 -0.18", "H -5.83 0.34 -0.18", "Si -3.50 3.46 -1.60", "Si -0.25 -2.50 -4.30", "Si 2.46 0.21 -4.30", "H -0.38 5.76 -0.20"]}, "run_times": ["the ground state of a slab in VASP, in PBEsol and then r²SCAN, with its answer to a field (95 atoms): 654 s on 16 vCPUs (AMD EPYC).", "the ground state of a slab in VASP, in PBEsol and then r²SCAN and then HSE06 (95 atoms): 960 s on 16 vCPUs (AMD EPYC).", "a core hole of a slab in VASP, in PBEsol and then r²SCAN, 8 runs (95 atoms): 248 to 1,462 s each on 16 vCPUs (AMD EPYC, Intel Xeon).", "a core hole of a slab in VASP, in PBEsol and then r²SCAN and then HSE06, 8 runs (95 atoms): 387 to 1,629 s each on 16 vCPUs (AMD EPYC)."]}